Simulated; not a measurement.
{"formula": "CaOs2P2", "space_group": "I4/mmm", "property": "plasma frequency and Fermi velocity", "method": {"name": "r²SCAN", "program": "The DFT code and BoltzTraP2 26.3.1", "known_error": "In our tests on 28 metals, its plasma frequencies missed the measured ones by 13% in the median and were mostly too high, most of all in the magnets Fe and FeSn, at 1.7 and 2.6 times the measured."}, "notes": ["BoltzTraP2 interpolated the bands from 264 irreducible k-points. The sums over the Fermi surface are at 300 K, without spin–orbit coupling. The plasma frequency is Drude's, unscreened. All electrons are taken to have one mean free path λ, which isn't calculated. Correlations that make electrons heavier are left out."], "values": {"plasma_frequency_eV": 4.07, "rms_fermi_velocity_1e5_m_per_s": 6.3, "resistivity_times_mean_free_path_1e-16_ohm_m2": 19.0, "lowest_plasma_frequency_eV": 3.77, "highest_plasma_frequency_eV": 4.6, "resistivity_times_mean_free_path_along_best_axis_1e-16_ohm_m2": 14.5, "resistivity_times_mean_free_path_along_worst_axis_1e-16_ohm_m2": 22.6}, "structure": {"cell": {"a": 4.083, "c": 9.737}, "sites": [["Ca", "2a", 0, 0, 0], ["Os", "4d", 0, 0.5, 0.25], ["P", "4e", 0, 0, 0.3667]], "relaxed_in": "r²SCAN", "starting_structure": "a calculated one, made by putting other elements into a structure from the Materials Project or the Crystallography Open Database and relaxing it with the learned potential PET-OMat"}, "ground_state": {"method": "r²SCAN", "program": "dft", "energy_above_hull_meV_per_atom": 0, "magnetic_order": "none"}, "notes_on_the_results": {"notes": ["The plasma frequency is 3.77 eV in the ab plane and 4.60 along c, with a root mean square of 4.07. On their own k-mesh, these sums have 0.26 states per eV and atom at the Fermi level.", "The resistivity times λ is 22.6 × 10⁻¹⁶ Ω m² in the ab plane and 14.5 along c, with a harmonic mean of 19.0."]}, "run_times": {"this_property": ["r²SCAN single point with band energies, 3 runs (5 atoms, 512 k-points): from 7 s (bands at 89 k-points) to 31 s (bands at 320 k-points) on 4 vCPUs (Intel Xeon), summing to 53 s.", "BoltzTraP2, band interpolation and Boltzmann transport, 2 runs (5 atoms, 5 bands): 6 s (89 irreducible k-points) and 6 s (264 irreducible k-points) on 4 vCPUs (AMD EPYC).", "Together these used 4.3 vCPU-minutes."]}}